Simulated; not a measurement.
{"formula": "Sr2ScNpO6", "space_group": "P2_1/c", "property": "electric field gradients and quadrupole couplings", "method": {"name": "r²SCAN+U (U = 1 eV on Np)", "program": "dft", "known_error": "In our tests on 74 crystals, none a known magnet or with a U, 83 quadrupole couplings lay typically 10% from the measured ones, but small ones can be far off, and in four salts with nearly degenerate d orbitals Fe's Mössbauer splittings were mostly 1.6 to 3 times too large."}, "notes": ["The gradients are for atoms at rest. Vzz is the tensor's principal value of largest size. A coupling is the size of eQVzz/h, for the isotope's tabulated quadrupole moment Q (Stone, IAEA, INDC(NDS)-0833, 2021). A site's number counts its element's sites in the structure's order.", "Spin–orbit coupling is left out, which can move the gradients at and beside Np. In our tests it moved some heavy elements' by next to nothing, and Bi's in Bi₂Se₃ by over half.", "The gradients are those of the magnetic state, whose order, uneven filling of the orbitals or slight distortion can give a site a gradient or an asymmetry that the structure's symmetry forbids. Where it makes a site's atoms differ, the largest is given. An NQR line leaves out the hyperfine field of that order, which would split it.", "The remaining notes are on the crystal's structure and ground state.", "The ground state's moments on neptunium are the spins alone, without the orbital moments that spin–orbit coupling brings. The real moments on neptunium, and their order, may be quite different, or they may vanish.", "With spin–orbit coupling a gap in r²SCAN+U is usually too narrow, so it needn't be nearer the real one than the gap without.", "r²SCAN+U can choose the wrong magnetic order, or give one to a crystal that really has none."], "caution": "The crystal's structure or ground state is in some doubt; see the notes after the results.", "structure": {"cell": {"a": 5.855, "b": 5.887, "c": 10.144, "beta": 125.41}, "sites": [["Sr", "4e", 0.2421, 0.0356, 0.7493], ["Sc", "2a", 0, 0, 0], ["Np", "2d", 0.5, 0, 0.5], ["O", "4e", 0.1666, 0.2109, 0.4585], ["O", "4e", 0.2427, 0.7103, 0.4564], ["O", "4e", 0.3315, 0.0231, 0.2486]], "relaxed_in": "r²SCAN+U (U = 1 eV on Np)", "starting_structure": "a calculated one from the Alexandria database"}, "values": {"sites": {"Sr": {"Vzz_1e21_V_per_m2": -4.85, "asymmetry": 0.35, "isotope": "87Sr", "quadrupole_coupling_size_MHz": 35.8, "highest_NQR_line_MHz": 5.9}, "Sc": {"Vzz_1e21_V_per_m2": 0.53, "asymmetry": 0.18, "Vzz_axis": "at 57° to its shortest bond (to O)", "isotope": "45Sc", "quadrupole_coupling_size_MHz": 2.81, "highest_NQR_line_MHz": 0.6}, "Np": {"Vzz_1e21_V_per_m2": null}, "O1": {"Vzz_1e21_V_per_m2": -1.43, "asymmetry": 0.28, "isotope": "17O", "quadrupole_coupling_size_MHz": 0.885, "highest_NQR_line_MHz": 0.262}, "O2": {"Vzz_1e21_V_per_m2": -0.71, "asymmetry": 0.54, "isotope": "17O", "quadrupole_coupling_size_MHz": 0.438, "highest_NQR_line_MHz": 0.125}, "O3": {"Vzz_1e21_V_per_m2": 0.8, "asymmetry": 0.17, "isotope": "17O", "quadrupole_coupling_size_MHz": 0.494, "highest_NQR_line_MHz": 0.147}}}, "ground_state": {"method": "r²SCAN+U", "program": "dft", "energy_above_hull_meV_per_atom": 0, "magnetic_order": "antiferromagnetic"}, "notes_on_the_results": {"notes": ["In 10²¹ V/m², Vzz comes out as −8.39 (asymmetry 0.60) at Np. That isn't given as a value, since the f shell may be partly filled, and this calculation can't be relied on for which of its orbitals are filled.", "The remaining notes are on the crystal's structure and ground state.", "The electrons with a U may settle in several states, and this is the lowest that a search found in this cell.", "The ground state's band edges weren't searched for again with spin–orbit coupling, so its gap with that may be too wide."]}, "run_times": {"this_property": ["r²SCAN+U single point with electric field gradients (40 atoms, 80 k-points, spin-polarised): 2.5 min on 16 vCPUs (Intel Xeon)."]}}